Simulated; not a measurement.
{"formula": "CaCr2Se4", "space_group": "P2/m", "property": "effective masses", "method": {"name": "r²SCAN without spin–orbit coupling or phonons, as the bare bands' conductivity masses, averaged over each edge's carriers at 300 K", "program": "The DFT code and BoltzTraP2 26.3.1", "known_error": "We have no test on magnets, whose masses depend strongly on the functional."}, "notes": ["A carrier's mass is the harmonic mean over directions.", "The distance to the next band is the least at one k-point, among the states within 0.1 eV of the edge.", "A density-of-states mass is that of one band with both spins which would hold as many carriers.", "The moments are held in their order, which a real crystal may have lost at 300 K. Another order, even of nearly the same energy, can halve or double a heavy mass.", "Coordinates of k are in the reciprocal axes of the conventional cell.", "The remaining notes are on the crystal's structure and ground state.", "r²SCAN can choose the wrong magnetic order, or give one to a crystal that really has none."], "caution": "The crystal's structure or ground state is in some doubt; see the notes after the results.", "structure": {"cell": {"a": 6.394, "b": 3.782, "c": 6.95, "beta": 107.52}, "sites": [["Ca", "1a", 0, 0, 0], ["Cr", "1f", 0, 0.5, 0.5], ["Cr", "1g", 0.5, 0, 0.5], ["Se", "2m", 0.2363, 0, 0.7071], ["Se", "2n", 0.2689, 0.5, 0.2911]], "relaxed_in": "r²SCAN", "starting_structure": "a calculated one, made by putting other elements into a structure from the Materials Project or the Crystallography Open Database and relaxing it with the learned potential PET-OMat"}, "values": {"electron_mass_mₑ": 0.62, "electron_masses_by_direction_mₑ": {"along b": 0.42, "at 8° from [101]": 0.57, "at 3° from [10−1]": 1.4}, "electron_density_of_states_mass_mₑ": 1.0, "effective_density_of_conduction_states_at_300_K_per_cm3": 2.5e+19, "conduction_bottom_at": "near k = (0.26, 0.25, 0.25)", "distance_to_the_next_conduction_band_of_its_spin_eV": 0.59, "distance_to_the_conduction_bottom_of_the_other_spin_eV": 0.44, "hole_mass_mₑ": 1.1, "hole_masses_by_direction_mₑ": {"at 5° from the normal to the bc plane": 0.63, "along b": 1.7, "at 5° from c": 2.3}, "hole_density_of_states_mass_mₑ": 0.81, "effective_density_of_valence_states_at_300_K_per_cm3": 1.8e+19, "valence_top_at": "Γ", "distance_to_the_next_valence_band_of_its_spin_eV": 0.08, "distance_to_the_valence_top_of_the_other_spin_eV": 0.1}, "ground_state": {"method": "r²SCAN", "program": "dft", "energy_above_hull_meV_per_atom": 32, "magnetic_order": "ferromagnetic", "kind_of_order_is_decided_in_this_method": false}, "notes_on_the_results": {"notes": ["The remaining notes are on the crystal's structure and ground state.", "The magnetic order is undecided, since the lowest states are too close to rank with confidence.", "The gap depends on the order: in r²SCAN and on the same k-points, another state, with opposed spins and no net moment, has a gap that is 0.22 eV wider.", "Without a U, the gap in r²SCAN of a compound with moments on an open d shell can be several times too narrow."]}, "run_times": {"this_property": ["r²SCAN single point with band energies, 5 runs (7 atoms, 240 k-points, spin-polarised): from 15 s (bands at 287 k-points) to 23 s (bands at 320 k-points) on 16 vCPUs (AMD EPYC), summing to 90 s.", "r²SCAN single point with band energies (7 atoms, 240 k-points, bands at 1 k-point, spin-polarised): 24 s on 4 vCPUs (AMD EPYC).", "BoltzTraP2, band interpolation and Boltzmann transport (7 atoms, 8 bands, 592 irreducible k-points): 8 s on 4 vCPUs (Intel Xeon).", "Together these used 26 vCPU-minutes."]}}